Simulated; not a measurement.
{"formula": "Mn4AuZnN2", "space_group": "Amm2", "property": "Bader charges", "method": {"name": "r²SCAN, with Bader's analysis of the density", "program": "our DFT code", "known_error": "In our tests on over 100 crystals, our DFT code's and VASP's mean charges of an element differed by 0.01 e in the median, and by about 0.3 e at most, in perchlorates, where our DFT code's match a calculation with all the electrons."}, "notes": ["Sites are numbered by element in the order of the structure's list, and are given only where an element's atoms differ by 0.05 e or more.", "A Bader charge is not an oxidation state: in a salt it's usually smaller, and in an alloy it also counts how the atoms share the space.", "Our own script averages the atoms' charges, and gives any maximum of the density on a bond between two like atoms of a non-metal or metalloid to those atoms.", "Electrons between the atoms, as in an electride, count as an atom's unless the density has a maximum there.", "The values leave out spin–orbit coupling.", "The remaining notes are on the crystal's structure and ground state.", "r²SCAN can give a metal moments that are too large, or that the real one lacks, and can choose the wrong order.", "r²SCAN's large moments on Mn made several metals' volumes over 5% too large in our tests."], "values": {"mean_charges_e": {"Mn": 1.03, "Au": -0.66, "Zn": -0.27, "N": -1.6}, "charges_of_unlike_sites_e": {"Mn1": 1.13, "Mn2": 0.93}, "mean_basin_volumes_Å3": {"Mn": 10.4, "Au": 20.2, "Zn": 16.4, "N": 10.3}}, "structure": {"cell": {"a": 13.317, "b": 3.02, "c": 4.915}, "sites": [["Mn", "4c", 0.1684, 0, 0], ["Mn", "4c", 0.3404, 0, 0.3298], ["Au", "2a", 0, 0, 0.3381], ["Zn", "2b", 0.5, 0, 0.9848], ["N", "4c", 0.2542, 0, 0.6612]], "relaxed_in": "r²SCAN", "starting_structure": "a calculated one from the Open Quantum Materials Database"}, "ground_state": {"method": "r²SCAN", "program": "our DFT code", "energy_above_hull_meV_per_atom": 64, "magnetic_order": "antiferromagnetic"}, "notes_on_the_results": {"notes": ["The remaining notes are on the crystal's structure and ground state.", "The crystal's relaxation began in space group P-6m2 with 8 atoms in the primitive cell, and didn't keep that symmetry."]}, "run_times": {"this_property": ["Our DFT code, r²SCAN single point with Bader charges (16 atoms, 468 k-points, spin-polarised): 96 s on 16 vCPUs (Intel Xeon)."]}}